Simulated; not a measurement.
{"formula": "WB", "space_group": "I4_1/amd", "property": "a first look at the mean thermal expansion and, from orthorhombic up, each axis's", "method": {"name": "quasi-harmonic phonons in a learned potential, starting from the crystal as relaxed in r²SCAN", "program": "the learned potential PET-MAD", "settings": {"potential": "PET-MAD"}, "run_in": "PET-MAD", "by_quantity": ["bulk modulus: PET-MAD, Reuss's bound at 300 K, on a structure that the potential relaxed and DFT didn't", "Grüneisen parameter: PET-MAD, quasi-harmonic to first order, on a structure that the potential relaxed and DFT didn't, at 300 K", "heat capacity: PET-MAD, quasi-harmonic to first order, at constant pressure, on a structure that the potential relaxed and DFT didn't, at 300 K", "linear thermal expansion: PET-MAD, quasi-harmonic to first order, on a structure that the potential relaxed and DFT didn't, at 300 K; a mean over directions", "mean linear thermal expansion: PET-MAD, quasi-harmonic to first order, on a structure that the potential relaxed and DFT didn't; a mean over directions"], "in_general": "The potential, not DFT, relaxes the crystal, whose phonons are calculated with it pulled and pushed. Grüneisen's relation gives the expansion, at the volume of 0 K. A potential's phonons can change erratically with strain. Which axis expands most is often wrong. The potential gives the forces and stresses. Our own scripts relax the crystal and take its compliance and force constants by finite differences, phonopy interpolates those, and the scripts sum over the modes.", "caveats": ["This first-order formula was chosen here over the full quasi-harmonic one because it matched measured expansions better, and this crystal may have been among those compared."]}, "caution": "Some of these results are doubtful; see the notes after them.", "values": {"mean_linear_thermal_expansion_at_300_K_by_a_learned_potential_in_10⁻⁶/K": 6.2, "mean_linear_thermal_expansion_from_300_to_1000_K_by_a_learned_potential_in_10⁻⁶/K": 7.2, "mean_Grüneisen_parameter_at_300_K_by_a_learned_potential": 1.68, "thermal_pressure_coefficient_at_300_K_by_a_learned_potential_in_MPa/K": 5.16, "Reuss_bulk_modulus_at_300_K_by_a_learned_potential_in_GPa": "274.7 (and 279.0 at 0 K without vibrations)", "heat_capacity_at_constant_pressure_at_300_K_by_a_learned_potential_in_J/(K·mol_of_atoms)": 19.4, "thermal_expansion_along_a_at_300_K_by_a_learned_potential_in_10⁻⁶/K": 8.3, "thermal_expansion_along_b_at_300_K_by_a_learned_potential_in_10⁻⁶/K": 8.3, "thermal_expansion_along_c_at_300_K_by_a_learned_potential_in_10⁻⁶/K": 2.0}, "structure": {"origin_choice": 2, "cell": {"a": 3.129, "c": 16.891}, "sites": [["W", "8e", 0, 0.25, 0.0719], ["B", "8e", 0, 0.25, 0.2188]], "relaxed_in": "r²SCAN", "starting_structure": "a measured one from the Crystallography Open Database"}, "notes_on_the_results": {"notes": ["Thermal expansion, quasi-harmonic to first order, in the learned potential PET-MAD, which learned r²SCAN. The potential itself relaxed the crystal, to 10.35 Å³ per atom, and every value here is for that structure, which DFT didn't relax. The phonons are on a dense mesh, with the crystal pulled and pushed a little. The axes are those of its cell in I4_1/amd, with a = 3.13 and c = 16.95 Å. The values along them are very unsure: the length of our pulls alone can part two equivalent directions by 10 × 10⁻⁶/K, as it did when hcp Zr was treated as orthorhombic. It leaves out electrons, spins, defects, melting and other changes of phase, and any anharmonicity beyond the modes' shift with strain.", "At 300 K the mean linear coefficient is 6.2 × 10⁻⁶/K: 8.3 across c and 2.0 along c. The mean coefficient is 3.3 at 100 K, 5.2 at 200 K, 6.8 at 400 K, 7.1 at 500 K, 7.4 at 700 K, 7.6 at 1000 K and 7.6 at 1300 K, and averages 7.2 from 300 to 1000 K. The modes and the stiffness are kept as at 0 K, so a real crystal's coefficient usually rises further when hot.", "At 300 K the coefficient is the mean Grüneisen parameter, 1.68, times the heat capacity, 3.07 J/(K cm³), over three times the bulk modulus, 276.4 GPa by Reuss's bound, all at the volume that zero-point motion gives at 0 K. The first two multiply to the thermal pressure coefficient, by which the pressure rises at fixed volume: 5.16 MPa/K.", "The lower half of the modes, at 139 cm⁻¹ on average and with 99% of their kinetic energy on W, have a Grüneisen parameter of 1.85, and add 4.3 × 10⁻⁶/K to the mean coefficient. For the upper half (549 cm⁻¹, 99% on B) those are 1.40 and 2.0.", "If the cell were held, the thermal pressure would grow by 5.93 across c and 3.87 along c, in MPa/K. The compliances that turn that into strain, at the volume of 0 K, are S₁₁ + S₁₂ = 1.92, S₁₃ = −0.79 and S₃₃ = 2.94 per TPa.", "Zero-point motion changes the static crystal's volume by +0.52%, and warming to 300 K by a further +0.35%. That takes the bulk modulus from the static crystal's 279.0 GPa to 274.7. The heat capacity at 300 K is 19.2 J/(K·mol of atoms) at constant volume, and 19.4 at constant pressure."], "on_the_method": {"caveats": ["The phonons are on a dense mesh, with the crystal pulled and pushed a little. The axes are those of its cell in I4_1/amd, with a = 3.13 and c = 16.95 Å. The values along them are very unsure: the length of our pulls alone can part two equivalent directions by 10 × 10⁻⁶/K, as it did when hcp Zr was treated as orthorhombic. It leaves out electrons, spins, defects, melting and other changes of phase, and any anharmonicity beyond the modes' shift with strain."]}}, "run_times": {"this_calculation": ["The learned potential PET-MAD, relaxation (8 atoms): 13 s on 4 vCPUs (AMD EPYC).", "The learned potential PET-MAD, relaxation, and quasi-harmonic phonons in supercells (8-atom unit cell): 2.6 min on 4 vCPUs (AMD EPYC).", "Together these used 11 vCPU-minutes."]}}